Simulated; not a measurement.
{"formula": "C11H13NO4", "space_group": "P-1", "property": "effective masses", "method": {"name": "r²SCAN+rVV10 without spin–orbit coupling or phonons, as the bare bands' conductivity masses, averaged over each edge's carriers at 300 K", "program": "The DFT code and BoltzTraP2 26.3.1"}, "notes": ["A carrier's mass is the harmonic mean over directions.", "The distance to the next band is the least at one k-point, among the states within 0.1 eV of the edge.", "Coordinates of k are in the reciprocal axes of the conventional cell.", "The remaining notes are on the crystal's structure and ground state.", "In a crystal of molecules, the gap in r²SCAN+rVV10 was typically 35 to 45% narrower than by G₀W₀ in our tests."], "caution": "The crystal's structure or ground state is in some doubt; see the notes after the results.", "values": {"electron_mass_mₑ": 4.2, "electron_masses_by_direction_mₑ": {"at 2° from a": 2.6, "at 16° from b": 3.2, "normal to the ab plane": 50}, "electron_density_of_states_mass_mₑ": 5.2, "effective_density_of_conduction_states_at_300_K_per_cm3": 3e+20, "conduction_bottom_at": "zone-boundary point k = (0.5, 0.5, 0)", "distance_to_the_next_conduction_band_eV": 0.17, "hole_mass_mₑ": 4.9, "hole_masses_by_direction_mₑ": {"at 8° from [101]": 2.6, "at 24° from a": 5.8, "at 9° from the normal to the ac plane": 23}, "hole_density_of_states_mass_mₑ": 4.7, "effective_density_of_valence_states_at_300_K_per_cm3": 2.6e+20, "valence_top_at": "zone-boundary point k = (0, 0.5, 0)", "distance_to_the_next_valence_band_eV": 0.16}, "structure": {"cell": {"a": 6.946, "b": 8.729, "c": 9.687, "alpha": 69.33, "beta": 98.95, "gamma": 72.05}, "sites": [["C", "2i", 0.1785, 0.4629, 0.3283], ["C", "2i", 0.1995, 0.27, 0.0392], ["C", "2i", 0.2298, 0.1885, 0.5232], ["C", "2i", 0.2528, 1.0032, 0.5624], ["C", "2i", 0.2751, 0.977, 0.0664], ["C", "2i", 0.2532, 0.9422, 0.4472], ["C", "2i", 0.2965, 0.86, 0.9805], ["C", "2i", 0.2739, 0.8852, 0.714], ["C", "2i", 0.2745, 0.7697, 0.4777], ["C", "2i", 0.2998, 0.7096, 0.7446], ["C", "2i", 0.299, 0.6534, 0.6274], ["H", "2i", 0.024, 0.5396, 0.332], ["H", "2i", 0.0471, 0.2851, 0.0631], ["H", "2i", 0.1933, 0.5094, 0.2122], ["H", "2i", 0.1374, 0.9787, 0.1099], ["H", "2i", 0.1894, 0.3976, 0.9573], ["H", "2i", 0.3028, 0.4702, 0.4059], ["H", "2i", 0.2427, 0.0806, 0.7882], ["H", "2i", 0.2352, 1.0343, 0.3321], ["H", "2i", 0.3225, 0.2246, 0.1468], ["H", "2i", 0.2741, 0.7266, 0.3857], ["H", "2i", 0.3234, 0.6182, 0.8612], ["H", "2i", 0.4167, 0.9115, 0.167], ["H", "2i", 0.3195, 0.5166, 0.6544], ["O", "2i", 0.2067, 0.2796, 0.3743], ["O", "2i", 0.2322, 0.2557, 0.6149], ["O", "2i", 0.2501, 0.1501, 0.9697], ["O", "2i", 0.3332, 0.7019, 0.0502], ["N", "2i", 0.2662, 0.9491, 0.8268]], "relaxed_in": "r²SCAN+rVV10", "starting_structure": "a measured one from the Crystallography Open Database"}, "ground_state": {"method": "r²SCAN+rVV10", "program": "dft", "energy_above_hull_meV_per_atom": 201, "magnetic_order": "none"}, "notes_on_the_results": {"notes": ["The remaining notes are on the crystal's structure and ground state.", "The crystal's relaxation moved far from the starting structure.", "Its volume ends 10% smaller than in the measured structure from which it began. The calculation leaves out thermal and zero-point expansion."], "on_the_method": {"known_error": "We have no test on crystals of molecules or on bands as narrow as its electrons' and holes', whose masses depend strongly on the functional, and whose real carriers often hop as small polarons."}}, "run_times": {"this_property": ["r²SCAN+rVV10 single point with band energies, 6 runs (58 atoms, 24 k-points): from 7 s (bands at 1 k-point) to 45 s (bands at 320 k-points) on 16 vCPUs (AMD EPYC), summing to 2.7 min.", "BoltzTraP2, band interpolation and Boltzmann transport (58 atoms, 4 bands, 357 irreducible k-points): 5 s on 4 vCPUs (AMD EPYC).", "Together these used 43 vCPU-minutes."]}}